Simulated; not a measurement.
{"formula": "Ba2ScGaTe5", "space_group": "Cmc2_1", "property": "infrared spectrum", "method": {"name": "r²SCAN+rVV10, from the harmonic vibrations at Γ and the Born charges, with the response to a field in r²SCAN", "program": "dft", "known_error": "In our tests of r²SCAN on 200 measured infrared and Raman lines of 41 crystals, half of the frequencies were within 1.6% and nine in ten within 7%, soft ones worst, but no intensity was compared with a measurement."}, "notes": ["By symmetry, the optical modes are 9A2, seen in Raman spectra alone; and 17A1 + 8B1 + 17B2, seen in both Raman and infrared spectra.", "Only a few kinds of bond are examined in naming a mode's motion, so it may also stretch others.", "The lines are at their harmonic, transverse frequencies. Stability away from Γ wasn't calculated. Intensities are areas, averaged over directions and for a mole of the formula as it's written. A relative one has the largest as 100, and is null where symmetry forbids the line. Brackets give the direction of the field that is absorbed. Only the main shares of the kinetic energy are given.", "The values leave out spin–orbit coupling.", "The remaining notes are on the crystal's structure and ground state.", "Without spin–orbit coupling, a narrow gap in r²SCAN+rVV10 of a compound of Sb, Te, Hg or Tl can be too wide as well as too narrow.", "With spin–orbit coupling a gap in r²SCAN+rVV10 is usually too narrow, so it needn't be nearer the real one than the gap without."], "values": {"infrared_active_lines": 42, "strongest_line_cm-1": 155, "its_intensity_km_per_mol": 764, "total_intensity_km_per_mol": 2108, "highest_polar_longitudinal_frequency_cm-1": 240, "lines": [{"frequency_cm-1": 24, "symmetry": "A1 (∥ c)", "relative_intensity": 0, "raman_active": true, "kinetic_energy": "Te 63%, Ba 28%"}, {"frequency_cm-1": 35, "symmetry": "A1 (∥ c)", "relative_intensity": 0, "raman_active": true, "kinetic_energy": "Te 59%, Ba 26%"}, {"frequency_cm-1": 36, "symmetry": "B2 (∥ b)", "relative_intensity": 0, "raman_active": true, "kinetic_energy": "Ba 49%, Te 45%"}, {"frequency_cm-1": 43, "symmetry": "A2", "relative_intensity": null, "raman_active": true, "kinetic_energy": "Te 73%, Ga 18%"}, {"frequency_cm-1": 45, "symmetry": "B2 (∥ b)", "relative_intensity": 2, "raman_active": true, "kinetic_energy": "Te 73%"}, {"frequency_cm-1": 48, "symmetry": "A1 (∥ c)", "relative_intensity": 2, "raman_active": true, "kinetic_energy": "Te 63%, Ba 28%"}, {"frequency_cm-1": 50, "symmetry": "A2", "relative_intensity": null, "raman_active": true, "kinetic_energy": "Te 53%, Ba 40%"}, {"frequency_cm-1": 51, "symmetry": "B1 (∥ a)", "relative_intensity": 0, "raman_active": true, "kinetic_energy": "Te 58%, Ga 25%, Ba 17%"}, {"frequency_cm-1": 55, "symmetry": "A2", "relative_intensity": null, "raman_active": true, "kinetic_energy": "Ba 49%, Te 46%"}, {"frequency_cm-1": 57, "symmetry": "B2 (∥ b)", "relative_intensity": 2, "raman_active": true, "kinetic_energy": "Te 61%, Ba 31%"}, {"frequency_cm-1": 59, "symmetry": "B1 (∥ a)", "relative_intensity": 0, "raman_active": true, "kinetic_energy": "Te 81%"}, {"frequency_cm-1": 61, "symmetry": "B2 (∥ b)", "relative_intensity": 0, "raman_active": true, "kinetic_energy": "Te 53%, Ba 38%"}, {"frequency_cm-1": 61, "symmetry": "A1 (∥ c)", "relative_intensity": 2, "raman_active": true, "kinetic_energy": "Te 71%, Ba 22%"}, {"frequency_cm-1": 63, "symmetry": "A2", "relative_intensity": null, "raman_active": true, "kinetic_energy": "Te 69%, Ba 15%"}, {"frequency_cm-1": 68, "symmetry": "A1 (∥ c)", "relative_intensity": 0, "raman_active": true, "kinetic_energy": "Te 42%, Ba 40%"}, {"frequency_cm-1": 71, "symmetry": "B2 (∥ b)", "relative_intensity": 0, "raman_active": true, "kinetic_energy": "Te 68%, Ga 18%"}, {"frequency_cm-1": 76, "symmetry": "B1 (∥ a)", "relative_intensity": 0, "raman_active": true, "kinetic_energy": "Ba 73%, Te 26%"}, {"frequency_cm-1": 77, "symmetry": "B2 (∥ b)", "relative_intensity": 0, "raman_active": true, "kinetic_energy": "Te 51%, Ba 41%"}, {"frequency_cm-1": 83, "symmetry": "A1 (∥ c)", "relative_intensity": 3, "raman_active": true, "kinetic_energy": "Te 64%, Ba 32%"}, {"frequency_cm-1": 85, "symmetry": "B1 (∥ a)", "relative_intensity": 0, "raman_active": true, "kinetic_energy": "Te 98%"}, {"frequency_cm-1": 85, "symmetry": "A2", "relative_intensity": null, "raman_active": true, "kinetic_energy": "Te 93%"}, {"frequency_cm-1": 87, "symmetry": "A1 (∥ c)", "relative_intensity": 0, "raman_active": true, "kinetic_energy": "Te 52%, Ba 38%"}, {"frequency_cm-1": 89, "symmetry": "B2 (∥ b)", "relative_intensity": 0, "raman_active": true, "kinetic_energy": "Te 68%, Ba 30%"}, {"frequency_cm-1": 92, "symmetry": "B2 (∥ b)", "relative_intensity": 0, "raman_active": true, "kinetic_energy": "Te 83%"}, {"frequency_cm-1": 94, "symmetry": "A1 (∥ c)", "relative_intensity": 2, "raman_active": true, "kinetic_energy": "Te 68%, Ba 31%"}, {"frequency_cm-1": 95, "symmetry": "B1 (∥ a)", "relative_intensity": 1, "raman_active": true, "kinetic_energy": "Te 69%, Ba 25%"}, {"frequency_cm-1": 100, "symmetry": "B2 (∥ b)", "relative_intensity": 0, "raman_active": true, "kinetic_energy": "Ba 50%, Te 48%"}, {"frequency_cm-1": 101, "symmetry": "A2", "relative_intensity": null, "raman_active": true, "kinetic_energy": "Te 55%, Ba 45%"}, {"frequency_cm-1": 102, "symmetry": "A1 (∥ c)", "relative_intensity": 0, "raman_active": true, "kinetic_energy": "Ba 53%, Te 47%"}, {"frequency_cm-1": 108, "symmetry": "A2", "relative_intensity": null, "raman_active": true, "kinetic_energy": "Te 50%, Ba 47%"}, {"frequency_cm-1": 110, "symmetry": "B1 (∥ a)", "relative_intensity": 12, "raman_active": true, "kinetic_energy": "Ba 50%, Te 48%"}, {"frequency_cm-1": 116, "symmetry": "A1 (∥ c)", "relative_intensity": 4, "raman_active": true, "kinetic_energy": "Te 82%, Ba 17%"}, {"frequency_cm-1": 117, "symmetry": "B2 (∥ b)", "relative_intensity": 15, "raman_active": true, "kinetic_energy": "Te 70%, Ba 29%"}, {"frequency_cm-1": 121, "symmetry": "A1 (∥ c)", "relative_intensity": 17, "raman_active": true, "kinetic_energy": "Te 59%, Ba 41%"}, {"frequency_cm-1": 122, "symmetry": "B2 (∥ b)", "relative_intensity": 4, "raman_active": true, "kinetic_energy": "Te 65%, Ba 34%"}, {"frequency_cm-1": 125, "symmetry": "A1 (∥ c)", "relative_intensity": 0, "raman_active": true, "kinetic_energy": "Te 87%"}, {"frequency_cm-1": 129, "symmetry": "B2 (∥ b)", "relative_intensity": 0, "raman_active": true, "kinetic_energy": "Te 86%"}, {"frequency_cm-1": 132, "symmetry": "A1 (∥ c)", "relative_intensity": 0, "raman_active": true, "kinetic_energy": "Te 98%"}, {"frequency_cm-1": 134, "symmetry": "B2 (∥ b)", "relative_intensity": 3, "raman_active": true, "kinetic_energy": "Te 79%, Ba 20%"}, {"frequency_cm-1": 155, "symmetry": "B1 (∥ a)", "relative_intensity": 100, "raman_active": true, "kinetic_energy": "Sc 77%, Te 21%"}, {"frequency_cm-1": 156, "symmetry": "A2", "relative_intensity": null, "raman_active": true, "kinetic_energy": "Sc 76%, Te 22%"}, {"frequency_cm-1": 164, "symmetry": "A2", "relative_intensity": null, "raman_active": true, "kinetic_energy": "Ga 60%, Te 38%", "motion": "stretches Ga–Te"}, {"frequency_cm-1": 165, "symmetry": "B1 (∥ a)", "relative_intensity": 12, "raman_active": true, "kinetic_energy": "Ga 62%, Te 37%", "motion": "stretches Ga–Te"}, {"frequency_cm-1": 166, "symmetry": "B2 (∥ b)", "relative_intensity": 11, "raman_active": true, "kinetic_energy": "Ga 56%, Te 33%", "motion": "stretches Ga–Te"}, {"frequency_cm-1": 171, "symmetry": "A1 (∥ c)", "relative_intensity": 2, "raman_active": true, "kinetic_energy": "Ga 54%, Te 34%", "motion": "stretches Ga–Te"}, {"frequency_cm-1": 196, "symmetry": "B2 (∥ b)", "relative_intensity": 42, "raman_active": true, "kinetic_energy": "Sc 80%, Te 16%"}, {"frequency_cm-1": 197, "symmetry": "A1 (∥ c)", "relative_intensity": 4, "raman_active": true, "kinetic_energy": "Sc 78%, Te 15%"}, {"frequency_cm-1": 215, "symmetry": "A1 (∥ c)", "relative_intensity": 15, "raman_active": true, "kinetic_energy": "Sc 77%"}, {"frequency_cm-1": 226, "symmetry": "B2 (∥ b)", "relative_intensity": 2, "raman_active": true, "kinetic_energy": "Sc 70%"}, {"frequency_cm-1": 232, "symmetry": "A1 (∥ c)", "relative_intensity": 14, "raman_active": true, "kinetic_energy": "Ga 71%, Te 22%", "motion": "stretches Ga–Te"}, {"frequency_cm-1": 239, "symmetry": "B2 (∥ b)", "relative_intensity": 0, "raman_active": true, "kinetic_energy": "Ga 66%, Te 23%", "motion": "stretches Ga–Te"}]}, "structure": {"cell": {"a": 4.399, "b": 19.975, "c": 14.022}, "sites": [["Ba", "4a", 0, 0.1223, 0], ["Ba", "4a", 0, 0.13, 0.3682], ["Sc", "4a", 0, 0.2064, 0.6649], ["Ga", "4a", 0, 0.4392, 0.259], ["Te", "4a", 0, 0.0497, 0.6491], ["Te", "4a", 0, 0.2957, 0.029], ["Te", "4a", 0, 0.3101, 0.3124], ["Te", "4a", 0, 0.348, 0.6824], ["Te", "4a", 0, 0.5016, 0.4194]], "relaxed_in": "r²SCAN+rVV10", "starting_structure": "a calculated one from the Alexandria database"}, "ground_state": {"method": "r²SCAN+rVV10", "program": "dft", "energy_above_hull_meV_per_atom": 6, "magnetic_order": "none"}, "notes_on_the_results": {"notes": ["The Born charges, as means over directions and each element's atoms, are 2.79 for Ba, 3.50 for Sc, 2.44 for Ga and −2.30 for Te. A line's dipole needn't follow from the mean Born charges, since their principal values run from 2.21 to 3.39 for Ba, from 2.32 to 4.78 for Sc, from 1.78 to 2.86 for Ga and from −3.58 to −1.30 for Te."]}, "run_times": {"this_property": ["r²SCAN+rVV10 finite-difference Γ-point phonons with their ground state (18 atoms, 81 k-points): 13 min on 16 vCPUs (Intel Xeon).", "r²SCAN DFPT permittivity and Born charges with their ground state (18 atoms, 81 k-points, 300-point k-mesh for the density and further k-points of its own for the field's response): 11 min on 16 vCPUs (Intel Xeon).", "Together these used 6.4 vCPU-hours."]}}